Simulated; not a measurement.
{"formula": "C8H24MnN2Se10Sn4", "space_group": "I-4", "property": "refractive index and optical absorption", "method": {"name": "r²SCAN+rVV10 by independent particles, moved to HSE06's gap, without excitons, local fields, phonons or spin–orbit coupling", "program": "dft", "known_error": "We have no test on magnets, and in our tests on 54 other crystals with direct gaps over 1.2 eV, it missed the refractive index measured below the gap by 3% on average."}, "notes": ["In a magnet one shift for all transitions is crude, and those within an ion's own shell, which colour many such crystals, are missing.", "The onsets share the error of HSE06's gap. In our tests on eight chalcogenides of divalent manganese, HSE06 missed the measured gap by 0.3 eV on average, and was about 1 eV too narrow in the one oxide.", "The remaining notes are on the crystal's structure and ground state.", "Without a U, the gap in r²SCAN+rVV10 of a compound with moments on an open d shell can be several times too narrow.", "r²SCAN+rVV10 can choose the wrong magnetic order, or give one to a crystal that really has none."], "caution": "Some of these results are doubtful; see the notes after them.", "structure": {"cell": {"a": 9.835, "c": 15.335}, "sites": [["N", "2a", 0, 0, 0], ["N", "2c", 0, 0.5, 0.25], ["H", "8g", 0.0284, 0.149, 0.0961], ["H", "8g", 0.0512, 0.3611, 0.1517], ["H", "8g", 0.0585, 0.7046, 0.2355], ["H", "8g", 0.0699, 0.1353, 0.9028], ["H", "8g", 0.0908, 0.3752, 0.3453], ["H", "8g", 0.095, 0.8087, 0.0143], ["Mn", "2b", 0, 0, 0.5], ["Sn", "8g", 0.0829, 0.3117, 0.6567], ["C", "8g", 0.0361, 0.6182, 0.1934], ["C", "8g", 0.0549, 0.8887, 0.0562], ["Se", "4f", 0, 0.5, 0.5547], ["Se", "8g", 0.1101, 0.7832, 0.7485], ["Se", "8g", 0.1293, 0.8069, 0.4292]], "relaxed_in": "r²SCAN+rVV10", "starting_structure": "a measured one from the Crystallography Open Database"}, "values": {"refractive_index_at_long_wavelengths": 2.17, "electronic_permittivity": 4.69, "refractive_index_at_589_nm": 2.37, "refractive_index_at_589_nm_by_polarisation": {"across c": 2.36, "along c": 2.4}, "birefringence_at_long_wavelengths": 0.024, "birefringence_at_589_nm": 0.041, "abbe_number": null, "onset_of_direct_absorption_at_1_per_μm_eV": 2.24, "onset_above_band_gap_eV": 0.12, "onset_of_direct_absorption_at_10_per_μm_eV": 2.83, "direct_absorption_at_589_nm_per_μm": 0, "efficiency_of_an_ideal_solar_cell_0.5_μm_thick_by_direct_absorption_percent": 16.8}, "ground_state": {"method": "r²SCAN+rVV10", "program": "dft", "energy_above_hull_meV_per_atom": 66, "magnetic_order": "antiferromagnetic"}, "notes_on_the_results": {"notes": ["Every transition is moved up by 0.78 eV, which makes the least direct gap 2.12 eV, as in HSE06. That is also its band gap.", "The transition across r²SCAN+rVV10's least direct gap is weak: its Kane energy 2|p|²/m is 0.33 eV, as a mean over polarisations (0.00 across c and 0.98 along c). The first transition at that point whose mean Kane energy is 1 eV or more lies 1.41 eV higher.", "Some polarisation reaches 1 per μm at 2.13 eV, and at 2.37 eV all of them do, a spread of 0.23 eV. By axis, it is first reached at 2.36 eV across c and 2.13 eV along c.", "Up to 9 eV, the mean ε₂, smoothed by 0.1 eV, has peaks of 1.2 at 2.9 eV, 3.6 at 3.9 eV, 6.0 at 5.2 eV and 6.5 at 6.9 eV.", "The mean index rises by 0.0865 from 656 to 486 nm, for an Abbe number of 15.9, which doesn't count, since the crystal absorbs at or near those wavelengths.", "Sunlight (AM1.5G) offers 12.1 mA/cm² above the band gap of 2.12 eV, of which a film 500 nm thick on a mirror, with no reflection at its front, absorbs 10.1. With only the radiative loss of a perfect absorber with that gap, a film's efficiency would be 16.8%.", "The order of its spins splits polarisations that the given structure makes alike, so the spread of the onsets is unsure, and the birefringence may owe something to that order.", "The remaining notes are on the crystal's structure and ground state.", "The spins lie 9.8 Å or more apart and hardly couple, so they would be paramagnetic at all but the lowest temperatures."]}, "run_times": {"this_property": ["HSE06 single point (98 atoms, 4 k-points, spin-polarised): 56 s on 32 vCPUs (AMD EPYC).", "r²SCAN+rVV10 single point with independent-particle optics (98 atoms, 32 k-points, 614 bands, k·p interpolation between the k-points, spin-polarised): 8.6 min on 16 vCPUs (AMD EPYC).", "r²SCAN+rVV10 single point with independent-particle optics (98 atoms, 32 k-points, 1 k-point for the optics, 136 empty bands, spin-polarised): 6.7 min on 16 vCPUs (AMD EPYC).", "Together these used 4.6 vCPU-hours."]}}